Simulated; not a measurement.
{"formula": "Ca2TiO4", "space_group": "Pnma", "property": "point defect", "of": {"defect": "Nb on Ti's site"}, "method": {"name": "HSE06 supercell at one k-point, with the atoms held where r²SCAN left them after a search in PBEsol, and corrected for its size", "program": "VASP 6.6.1, with our DFT code for the band gap and the permittivities, and pydefect 0.10.1 for the correction"}, "notes": ["Charges from +1 to −1 were calculated, in a supercell of 112 atoms whose images lie 12.7 Å apart. There, at one mean-value k-point, away from Γ, VASP relaxed eleven defect structures with PBEsol, and then, with r²SCAN, the best at each charge that the defect held. A relaxation stops, often at its first step in the second functional, once it is predicted to gain under 4 meV more in the first or 8 meV in the second, and that gain is counted. One that runs out of steps may have up to 50 meV left. The size correction (after Kumagai and Oba) uses a static permittivity of 8.2 to 8.6 by axis.", "Where Nb has a partly filled d or f shell, its levels are less sure, since its structures and spins come from semilocal functionals, and a hybrid too can misplace such a shell.", "Each charge's spin was chosen at a k-point that splits degenerate levels, and in PBEsol unless another came close there, so a higher one may be the true one. Only the nearest neighbours are listed, so longer bonds may be left out.", "The remaining notes are on the crystal's structure and ground state.", "In a wide-gap oxide of Ti, V, Nb, Ta, Mo or W, the gap in r²SCAN is typically 0 to 15% below the measured edge of absorption, by our tests."], "caution": "Some of these results are doubtful; see the notes after them.", "values": {"host_band_gap_eV": 5.83, "stable_charges": [1, 0, -1], "transition_levels": [{"charges": "+1/0", "above_valence_band_eV": 4.71, "below_conduction_band_eV": 1.12}, {"charges": "0/-1", "above_valence_band_eV": 5.77, "below_conduction_band_eV": 0.06}]}, "structure": {"cell": {"a": 11.356, "b": 6.754, "c": 5.39}, "sites": [["Ca", "4a", 0, 0, 0], ["Ca", "4c", 0.2223, 0.25, 0.4929], ["Ti", "4c", 0.4038, 0.25, 0.9351], ["O", "4c", 0.0479, 0.25, 0.7152], ["O", "4c", 0.4071, 0.25, 0.2755], ["O", "8d", 0.1633, 0.5397, 0.2802]], "relaxed_in": "r²SCAN", "starting_structure": "a guess, made by putting other elements into another crystal's structure, and relaxing or resizing it with learned potentials"}, "ground_state": {"method": "r²SCAN", "program": "our DFT code", "energy_above_hull_meV_per_atom": 0, "magnetic_order": "none"}, "notes_on_the_results": {"notes": ["VASP then ran HSE06 on three of the defect's structures and on the perfect cell, with the atoms held. Those are the states that were stable in r²SCAN or might become so, with any other spin that lay lowest in PBEsol but that neither of the two could hold, and the hybrid hasn't tested any other charge. The valence-band top is the perfect cell's highest level, moved by r²SCAN's step from its k-point to the true top, and the gap of 5.8 eV is HSE06's by our DFT code.", "As the Fermi level rises through the gap, the defect's charge goes from +1 to 0, then −1. (+1/0) lies 4.71 eV above the valence-band top and 1.12 eV below the conduction-band bottom. (0/−1) lies 5.77 eV above the valence-band top and 0.06 eV below the conduction-band bottom.", "Counting from the valence-band top, the study from r²SCAN's energies, in the same gap, has (+1/0) at 4.67 eV; (0/−1) at 5.58 eV.", "At a charge of +1, it has 4 O at 1.87 Å, where Ti had 4 O at 1.82 Å. At a charge of 0, with one unpaired electron and 85% of the atoms' spin on one Nb, it has 4 O at 1.93 to 1.98 Å, where Ti had 4 O at 1.82 Å. At a charge of −1, it has 4 O at 1.93 to 2.05 Å, where Ti had 4 O at 1.82 Å.", "The level (0/−1) lies so near the conduction-band bottom that the charge −1 may not be stable. In the study in r²SCAN, the last electron at a charge of −1 is bound hardly more deeply, if at all, than one that traps itself in the perfect crystal, which gains 0.63 eV with its self-interaction avoided. So it may belong or pass to the host, and that charge may not be stable. In such a compound of Ti, HSE06's gap may be too wide as well as too narrow, and the levels' depths err with it."], "on_the_method": {"known_error": "Twenty donors' levels were 0.13 eV from measured ones on average, but the eight deeper than 0.1 eV were 0.3 off and the worst 1.2."}}, "run_times": {"this_property": ["Our DFT code, r²SCAN single point (28 atoms, 24 k-points): 15 s on 4 vCPUs (AMD EPYC).", "Our DFT code, HSE06 single point (28 atoms, 18 k-points): 84 s on 16 vCPUs (AMD EPYC).", "Our DFT code, r²SCAN single point with band energies (28 atoms, 64 k-points, bands at 4 k-points): 12 s on 16 vCPUs (AMD EPYC).", "Our DFT code, r²SCAN DFPT Γ-point phonons, permittivity and Born charges with their ground state (28 atoms, 24 k-points, further k-points of its own for the field's response): 58 s on 16 vCPUs (AMD EPYC).", "pydefect, finite-size charge corrections, 12 runs: 2 to 3 s each on 4 vCPUs, summing to 32 s.", "Its runs, timed or not, include those on the perfect crystal, and the semilocal search for the defect's structures."]}}